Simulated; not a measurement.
{"material": "amorphous Ge₃₆Se₃₆Te₂₈", "family": "infrared chalcogenide glasses", "design": {"base": "Te", "second": "Ge", "second_percent": 36, "third": "Se", "third_percent": 36, "fourth": null, "fourth_percent": 0}, "nominal_atomic_percent": {"Ge": 36.0, "Se": 36.0, "Te": 28.0}, "method": "One cell of this glass, which learned potentials quenched from the melt and DFT then relaxed. One cell's values scatter about the glass's. The melts were cooled under a load, which was chosen to bring six trial glasses near their measured densities. So fast a quench leaves more disorder than a real glass has, and the composition may really crystallise or unmix. VASP then calculated the cells in r²SCAN+rVV10 at one k-point, without spin. A cell counts as relaxed if no force is over 0.15 eV/Å. A learned potential proposes how the ions follow a strain or a field, and directions in which it slides are pinned. That can leave one cell's modulus a fifth too high. The moduli are Voigt's averages, an upper bound. Neighbours are counted within 0.4 Å of the sum of their covalent radii but not across four-membered rings, and their means are over the atoms. The mean bond length averages each kind of bond's median. The formation energy is from the elements' crystals and molecules, whose runs had their own cutoff and k-meshes, with no correction. The electrons' responses are plain r²SCAN's. The spectrum is of independent electrons on a finer mesh, with the empty bands raised by HSE06's shift. Tauc's line is fitted where α is 100,000 to 400,000 per cm. The index is at 1550 nm, from that spectrum alone. The index leaves out the defects' absorption, below the Tauc gap or under 0.25 eV in r²SCAN. A nearly gapless cell's index can be a fifth from the others'.", "check_against_measurements": {"summary": "Against measurements on chalcogenide films and glasses, this method's mean error, and its root-mean-square error in a change, were: density 3% low and 4% (32 cases, and 1 with no value); Young's modulus 14% low and 20% (32 cases); index 7% high and 11% (18 cases); dielectric constant κ 4% high and 24% (8 cases, and 2 with no value); Tauc gap 22% low and 29% (27 cases). Over amorphous materials of all sorts, they were 1% high and 2% for 50 bond lengths, and 1% high and 13% for 53 coordination numbers. Between like materials the Tauc gap did no better than predicting no change. There were too few cases to judge dielectric constant κ. No formation energy or thermal conductivity was compared.", "properties": {"density": {"bar": "met", "least_change_taken_as_resolved": "10%"}, "Young's modulus": {"bar": "missed, with an error in a change of 20%, against a bar of 13% and 44% for predicting no change", "least_change_taken_as_resolved": "22%"}, "refractive index": {"bar": "missed, with an error in a change of 11%, against a bar of 3.5% and 22% for predicting no change", "least_change_taken_as_resolved": "13%"}, "mean bond length": {"bar": "missed, with an error in a change of 2.7% among films, against a bar of 2% and 22% for predicting no change", "least_change_taken_as_resolved": "4%"}, "mean coordination number": {"bar": "missed, with an error in a change of 13% (15% among films), against a bar of 10% and 69% for predicting no change", "least_change_taken_as_resolved": "17%"}}, "failed": {"Tauc gap, between like materials": "an error in a change of 29%, against a bar of 9% and 24% for predicting no change"}}, "atoms_in_the_cell": {"Ge": 36, "Se": 36, "Te": 28}, "density_g_per_cm3": 4.877, "youngs_modulus_gpa": 22.113, "mean_coordination": 2.72, "mean_bond_length_angstrom": 2.502, "formation_energy_ev_per_atom": -0.095, "bulk_modulus_gpa": 15.627, "shear_modulus_gpa": 8.746, "failures": [], "structure_from_the_learned_potential": {"cubic_cell_side_angstrom": 14.52, "positions_angstrom": {"Ge": [[5.823, 3.759, 13.842], [10.232, 7.284, 6.606], [8.97, 5.461, 14.357], [12.42, 0.398, 11.908], [7.022, 8.151, 7.973], [1.902, 4.154, 0.7], [10.594, 7.761, 9.693], [11.214, 6.689, 11.889], [12.089, 0.134, 5.821], [2.337, 0.469, 0.754], [4.208, 3.359, 1.12], [0.969, 5.141, 4.034], [12.816, 5.016, 5.568], [0.806, 9.974, 12.355], [9.401, 11.266, 0.639], [3.187, 10.989, 1.937], [4.003, 6.001, 5.946], [12.62, 12.05, 14.156], [11.88, 11.856, 3.19], [0.553, 7.905, 9.976], [13.167, 13.989, 7.993], [10.309, 10.539, 7.582], [6.353, 4.147, 9.974], [3.126, 6.518, 8.171], [0.124, 12.299, 5.345], [5.722, 7.063, 1.481], [4.232, 11.172, 12.896], [6.846, 11.758, 9.598], [6.85, 0.767, 8.181], [12.134, 3.662, 13.512], [12.011, 7.102, 0.575], [6.981, 0.906, 11.64], [6.468, 12.083, 0.966], [0.965, 2.315, 12.841], [7.602, 4.063, 2.939], [3.927, 9.469, 9.856]], "Se": [[1.759, 8.482, 7.998], [12.246, 13.486, 1.509], [13.279, 6.506, 12.992], [3.791, 9.587, 0.105], [10.572, 11.525, 13.116], [2.817, 4.086, 5.079], [5.17, 13.164, 13.789], [13.748, 10.602, 3.921], [1.785, 4.533, 12.879], [8.089, 2.164, 9.655], [13.739, 9.787, 10.57], [5.178, 4.824, 2.7], [5.196, 2.72, 11.795], [11.147, 4.713, 1.038], [13.982, 13.302, 12.683], [2.244, 11.821, 11.774], [12.037, 8.42, 7.785], [5.13, 11.97, 2.926], [1.348, 6.128, 1.868], [4.134, 1.216, 2.117], [10.024, 7.851, 13.598], [13.646, 11.739, 7.451], [4.941, 7.129, 9.573], [2.698, 0.697, 12.916], [8.434, 13.328, 1.366], [10.548, 10.084, 2.346], [9.363, 6.085, 8.479], [4.587, 3.292, 8.493], [13.673, 3.612, 3.827], [8.847, 9.096, 6.022], [13.886, 2.154, 11.107], [7.417, 10.03, 0.242], [5.809, 10.081, 11.539], [10.679, 12.909, 4.935], [14.518, 6.693, 5.537], [10.806, 6.01, 4.723]], "Te": [[4.572, 8.111, 4.553], [0.116, 2.1, 0.872], [6.856, 12.804, 5.417], [12.332, 3.519, 7.62], [14.28, 0.23, 4.481], [10.701, 1.214, 13.575], [6.013, 6.244, 13.352], [11.252, 14.139, 9.727], [14.067, 9.918, 0.123], [7.867, 2.744, 0.523], [5.218, 14.113, 9.868], [6.013, 2.16, 6.139], [6.567, 5.976, 6.064], [9.16, 9.891, 10.019], [10.539, 2.18, 5.935], [2.16, 9.256, 3.6], [2.255, 7.86, 11.994], [2.864, 14.431, 6.803], [2.644, 11.89, 5.717], [8.277, 6.65, 2.324], [10.224, 4.338, 11.683], [5.499, 10.517, 7.635], [1.331, 12.748, 1.507], [7.554, 0.733, 4.244], [13.916, 5.631, 9.624], [8.537, 13.353, 7.546], [1.986, 4.39, 9.135], [0.995, 0.435, 8.786]]}}, "structure_relaxed_by_dft": {"cubic_cell_side_angstrom": 14.541, "positions_angstrom": {"Ge": [[5.803, 3.717, 13.852], [10.31, 7.322, 6.662], [8.936, 5.487, 14.388], [12.406, 0.404, 11.889], [7.141, 8.132, 8.097], [1.92, 4.167, 0.723], [10.792, 7.828, 9.784], [11.344, 6.715, 12.008], [12.182, 0.169, 5.753], [2.346, 0.373, 0.819], [4.205, 3.301, 1.139], [0.992, 5.179, 4.025], [12.852, 5.051, 5.557], [0.788, 9.989, 12.391], [9.371, 11.278, 0.689], [3.158, 10.911, 1.958], [4.038, 5.944, 5.999], [12.561, 12.083, 14.143], [11.934, 11.893, 3.195], [0.56, 7.939, 9.957], [13.255, 14.138, 7.948], [10.327, 10.601, 7.592], [6.242, 4.205, 9.923], [3.076, 6.511, 8.178], [0.181, 12.324, 5.311], [5.633, 7.024, 1.537], [4.235, 11.148, 12.911], [6.876, 11.789, 9.701], [6.814, 0.764, 8.14], [12.112, 3.606, 13.619], [12.033, 7.032, 0.71], [6.982, 0.929, 11.562], [6.418, 12.109, 0.997], [1.015, 2.266, 12.883], [7.676, 4.081, 2.951], [3.906, 9.519, 9.82]], "Se": [[1.766, 8.519, 7.971], [12.233, 13.515, 1.488], [13.372, 6.454, 13.153], [3.888, 9.55, 0.12], [10.485, 11.573, 13.144], [2.795, 4.05, 5.093], [5.217, 13.157, 13.747], [13.781, 10.601, 3.916], [1.822, 4.508, 12.902], [8.036, 2.236, 9.569], [13.774, 9.828, 10.582], [5.207, 4.757, 2.741], [5.167, 2.719, 11.778], [11.058, 4.658, 1.1], [13.936, 13.276, 12.629], [2.231, 11.843, 11.84], [12.101, 8.559, 7.753], [5.001, 12.098, 2.914], [1.401, 6.181, 1.86], [4.14, 1.154, 2.169], [10.095, 7.843, 13.73], [13.662, 11.855, 7.416], [4.884, 7.15, 9.604], [2.781, 0.686, 13.018], [8.399, 13.335, 1.421], [10.611, 10.111, 2.344], [9.563, 6.1, 8.564], [4.449, 3.323, 8.46], [13.663, 3.719, 3.741], [8.844, 9.074, 6.077], [13.91, 2.17, 11.187], [7.371, 10.023, 0.367], [5.805, 10.042, 11.535], [10.715, 12.979, 4.906], [0.037, 6.724, 5.548], [10.842, 6.085, 4.737]], "Te": [[4.63, 8.102, 4.644], [0.145, 2.073, 0.839], [6.939, 12.755, 5.38], [12.332, 3.507, 7.57], [14.369, 0.222, 4.39], [10.615, 1.213, 13.502], [5.904, 6.228, 13.406], [11.271, 14.37, 9.633], [13.953, 9.904, 0.102], [7.854, 2.714, 0.552], [5.169, 14.126, 9.834], [5.937, 2.077, 6.046], [6.625, 6.029, 6.129], [9.272, 9.935, 10.062], [10.601, 2.206, 5.817], [2.165, 9.248, 3.693], [2.274, 7.894, 11.982], [2.826, 14.514, 6.769], [2.695, 11.891, 5.808], [8.26, 6.7, 2.298], [10.34, 4.356, 11.706], [5.626, 10.464, 7.681], [1.295, 12.585, 1.281], [7.506, 0.674, 4.171], [13.847, 5.743, 9.552], [8.547, 13.409, 7.53], [1.901, 4.405, 9.176], [1.079, 0.378, 8.864]]}}, "run_times": ["melt and quench on a learned NEP in LAMMPS, and an anneal on PET-MAD-S 1.6, 6 runs (100 atoms): 686 to 739 s each on 4 vCPUs (Intel Xeon).", "r²SCAN+rVV10 relaxation in VASP, 6 runs (100 atoms): 507 to 1,423 s each on 16 vCPUs (AMD EPYC, Intel Xeon).", "r²SCAN response to a field in VASP, 4 runs (100 atoms): 1,499 to 2,865 s each on 16 vCPUs (AMD EPYC, Intel Xeon).", "r²SCAN+rVV10 force constants in VASP, 4 runs (100 atoms): 507 to 1,142 s each on 16 vCPUs (AMD EPYC, Intel Xeon).", "r²SCAN+rVV10 elastic constants in VASP, 6 runs (100 atoms): 715 to 1,315 s each on 16 vCPUs (AMD EPYC, Intel Xeon).", "HSE06 levels in VASP, 4 runs (100 atoms): 202 to 286 s each on 16 vCPUs (AMD EPYC, Intel Xeon).", "r²SCAN optical spectrum in VASP, 4 runs (100 atoms): 506 to 719 s each on 16 vCPUs (AMD EPYC)."]}